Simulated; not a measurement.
{"step": "MoCp2Cl2* → MoCpCl2* + (Cp)*", "covered_by": "Zn*, 25 in the cell, or 14.3 a nm²", "abbreviations": {"Cp": "cyclopentadienyl, C5H5"}, "face": "Mo(110)", "about": "Part of a network of reactions for the thermal atomic layer deposition of Mo on itself. The slab was cut from the crystal at rev-vdW-DF2's lattice (a = 3.149 Å), and is 6.7 Å thick, with its lowest 50% of atoms held. In rev-vdW-DF2's tests of this slab with Cl, CO and an adatom, a finer k-mesh than the energies' moved an energy of adsorption by up to 0.03 eV (1.5%), a wider cell (where the site was the same) by 0.02 eV (0.8%), and more held layers by 0.02 eV (0.9%), where the percentages are of those energies' mean size. ", "method": "Plane-wave PAW DFT in our DFT code. rev-vdW-DF2 made the structures and vibrations, from starts that learned potentials proposed, and r²SCAN+rVV10, optB88-vdW and RPBE are single points on those structures. optB88-vdW is close kin to rev-vdW-DF2, so their agreement shows little. RPBE has no dispersion, so it binds large fragments too weakly, to the slab and to each other. A star marks what is adsorbed. Energies are electronic, with no zero-point energy unless they say so. PET-MAD ran with D3 dispersion. The slab is Mo100, with its lowest 50 atoms held, in a cell of 1.75 nm² by 30 Å, with a dipole correction. Its k-mesh is 2×2 shifted for structures and 3×3 for energies, which are extrapolated from a Gaussian smearing of 0.2 eV. Each energy had a search for lower electronic states. rev-vdW-DF2's also tested for a magnet, and the other methods have spin only where it found one. In a bond or a structure the slab's atoms are marked (s) and the layer's (l), and z is from the slab's highest atom under the layer alone. Atoms count as bonded within 1.22 times the sum of their covalent radii plus 0.1 Å, and hollows of different stacking aren't told apart. Wavenumbers are with the slab held still, so by the reduced mass the stretch of a bond to one of its atoms is too low, by up to about half where that atom is much the lighter. The layer is held still too, so the stretch of a heavy atom's bond to one of its light atoms can be several times too low. The layer serves as the surface. Its atoms stay near their places in the lowest arrangement found in which all touch the slab, and none of the slab's moves by over about 1.8 Å. Each energy is taken against that layer alone. Whatever the equation names is added to the whole layer. Whether such a layer would form, or last at a process's temperature, isn't tested here. Each reactant and product is at its lowest found, in a cell of its own with the whole layer. But MoCp2Cl2* was sought by landing the free molecule, so a lower form may lie behind a barrier. A path may pass through such a form, and the values still count from the given one.", "the_layer_alone_in_rev-vdW-DF2": {"copies_by_their_bonds": {"Zn to 4 Mo": 25}, "contacts_of_bonding_length_between_copies": {"Zn–Zn": 50}}, "search": "The learned potential PET-MAD began 64 scans, and refined the lowest. DFT tried 1 of its lowest paths, and a lower one may exist. Moves between sites are taken to be faster than the step.", "known_errors": ["Against 15 barriers of small molecules on Ru, Rh, Ir and NiAl, derived from measurements (three are those of functionals that match molecular beams, one of them RPBE), the mean absolute error was 0.41 eV (46% of the mean size) in rev-vdW-DF2, 0.50 (55%) in r²SCAN+rVV10, 0.35 (39%) in optB88-vdW and 0.16 (18%) in RPBE. On average rev-vdW-DF2 put the 7 from the gas 0.56 eV (77%) too low, the 5 splittings on the surface 0.29 eV (31%) too low and the 3 recombinations 0.28 eV (22%) too high. In rev-vdW-DF2, 29 differences between them of over 0.2 eV (0.87 on average) were 58% off, and 86% had the right sign. So rev-vdW-DF2 missed our pass mark (0.2 eV and 25%, with differences under 50% off and 85% right in sign). RPBE met it. Trends between faces are barely tested. No measured case had a halogen, a precursor or a large ligand, or was on Mo or a silicide.", "In all 26 whole reactions that were checked against tabulated enthalpies (of metal halides, carbonyls and RuO₄), all four methods put the way from the gaseous precursor to the film too far uphill, by a mean 1.6 to 1.9 eV a molecule (47% to 57% of the mean size). Their spread doesn't show this error, and how it's shared among the steps is unknown.", "That check is of clean faces. Among spectators only two values were checked, water's binding among O on Ru and CO's barrier to burning among O on Rh (with 0.44 of a layer, against the measured 0.5), and the mean absolute error was 0.18 eV (20% of the mean size) in rev-vdW-DF2, 0.33 (37%) in r²SCAN+rVV10, 0.18 (21%) in optB88-vdW and 0.27 (30%) in RPBE. These are too few for a pass.", "A lower arrangement may exist. A fragment that is no step's reactant has seldom had such a start.", "Of 161 random states and tops on covered faces, a search twice as long from another seed found one lower by over 0.1 eV for 29 (18%), by 1.12 eV at most, and only a higher one for 25. It found one for 1 of the 2 that had none.", "In 14 random cases with no spin in the narrower cells, VASP's r²SCAN+rVV10 gave the saddles' heights over their two ends within 0.008 eV of this program's on average (1.0% of their mean size), and 0.04 eV at worst."], "outcome": "On the lowest proposed path DFT couldn't converge this step's saddle, so the barrier is only an estimate, which may be too high or too low. The top is no stationary point: DFT relaxed it with its reacting coordinates held where PET-MAD's path was highest, and with springs on any other bond within the adsorbate that was about to part. Its distances from the slab were held too, as a first relaxation slid away from that point or was otherwise unsound. ", "in_rev-vdW-DF2": {"apart": {"MoCp2Cl2*": "Cl to 1 Zn (×2)"}, "at_the_top": {"bonds_to_the_slab_Å": {"Cl22–Zn(l)": [2.36], "Cl23–Zn(l)": [2.46]}, "own_bonds_Å": {"Mo1–C2": 2.32, "Mo1–C4": 2.34, "C2–C4": 1.44, "Mo1–C6": 2.35, "C4–C6": 1.42, "Mo1–C8": 2.29, "C6–C8": 1.43, "Mo1–C10": 2.28, "C2–C10": 1.41, "C8–C10": 1.44, "Mo1–C12": 2.39, "Mo1–C14": 2.14, "C12–C14": 1.44, "Mo1–C16": 2.5, "C14–C16": 1.45, "C16–C18": 1.45, "C12–C20": 1.45, "C18–C20": 1.38, "Mo1–Cl22": 2.6, "Mo1–Cl23": 2.54}, "bader_charge_e": -0.56, "bader_charges_e": {"Mo1": 1.31, "C2": -0.11, "C4": -0.15, "C6": -0.11, "C8": -0.14, "C10": -0.11, "C12": -0.18, "C14": -0.17, "C16": -0.12, "C18": -0.03, "C20": -0.03, "Cl22": -0.63, "Cl23": -0.62}, "work_function_eV": {"the_layer_alone": 4.58, "with_it": 3.87}, "moment_of_the_cell_μB": 0.75}}, "notes": ["MoCp2Cl2* is bound differently on the clean face (Mo to 1 Mo; C to 2 Mo (×2); C to 1 Mo (×3); H to 1 Mo; Cl to 2 Mo; Cl to 1 Mo), so the two faces' values are of unlike states.", "MoCp2Cl2* is taken as it lands from the gas, with no full bond from its Mo to the slab. A form with one may be much lower, and may be the one in which it lands on another face.", "The clean face's top is no saddle.", "The two faces' tops are bound in unlike ways, so their difference includes a change of path."], "doubts": ["Some of these results are doubtful; see the notes after them."], "notes_on_the_results": {"doubts": ["In rev-vdW-DF2 1 of 5 starts of MoCp2Cl2* on the clean face didn't stay as they were. The lowest of those became Mo(cyclo[CCHCHCHCH])CpCl* + Cl* + H*, 3.15 eV below the given state, which may be short-lived.", "On PET-MAD 28 of 64 starts of MoCp2Cl2* on the clean face broke up, so it may split as it lands. Its state is only the lowest that stayed whole."]}, "run_times": ["a search for a fragment's layers with the learned potential PET-MAD (137 atoms): 2,254 s on 16 vCPUs (AMD EPYC).", "anneals by molecular dynamics, and relaxations with a learned potential, and not DFT (125 atoms): 164 s on one shared H100.", "relaxations with a learned potential, and not DFT (125 atoms): 1 s on one shared H100.", "rev-vdW-DF2 relaxation of a slab in our DFT code (125 atoms): 340 s on 16 vCPUs (Intel Xeon).", "rev-vdW-DF2 single point on a slab in our DFT code, with a search for lower electronic states, 2 runs (125 atoms): 141 to 815 s each on 16 vCPUs (AMD EPYC, Intel Xeon).", "a search for a fragment's poses with the learned potential PET-MAD (148 atoms): 927 s on 16 vCPUs (Intel Xeon).", "a search for a step's saddles with the learned potential PET-MAD (148 atoms): 6,352 s on 16 vCPUs (AMD EPYC).", "a run of our DFT code that needed more memory, 2 runs (125 to 148 atoms): 448 to 1,065 s each on 16 vCPUs (AMD EPYC, Intel Xeon).", "rev-vdW-DF2 search for a saddle and its ends in our DFT code, with the learned potential PET-MAD choosing the steps (148 atoms): 19,088 s on 32 vCPUs (Intel Xeon).", "rev-vdW-DF2 single point on a slab in our DFT code, with a search for lower electronic states, 2 runs (125 to 148 atoms): 629 to 1,205 s each on 32 vCPUs (Intel Xeon).", "r²SCAN+rVV10 single point on a slab in our DFT code, with a search for lower electronic states (125 atoms): 1,490 s on 16 vCPUs (AMD EPYC).", "optB88-vdW single point on a slab in our DFT code, with a search for lower electronic states (125 atoms): 307 s on 16 vCPUs (Intel Xeon).", "RPBE single point on a slab in our DFT code, with a search for lower electronic states (125 atoms): 145 s on 16 vCPUs (AMD EPYC).", "rev-vdW-DF2 relaxation of a held top in our DFT code, with the learned potential PET-MAD choosing the steps (148 atoms): 1,966 s on 16 vCPUs (Intel Xeon).", "r²SCAN+rVV10 single point on a slab in our DFT code, with a search for lower electronic states (148 atoms): 1,643 s on 32 vCPUs (Intel Xeon).", "optB88-vdW single point on a slab in our DFT code, with a search for lower electronic states (148 atoms): 1,056 s on 32 vCPUs (Intel Xeon).", "RPBE single point on a slab in our DFT code, with a search for lower electronic states (148 atoms): 484 s on 32 vCPUs (AMD EPYC).", "rev-vdW-DF2 force constants of an adsorbate by finite differences in our DFT code, 4 runs (148 atoms): 4,688 to 6,726 s each on 16 vCPUs (Intel Xeon)."]}